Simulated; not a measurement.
{"formula": "ZnPt3O6", "space_group": "Cmmm", "property": "surface energy and band edges", "of": {"face": "(1 1 0)", "terminations": ["O, with 2 Pt at 0.48 Å beneath it as cut", "2 O, with ZnPt at 0.90 Å beneath it as cut"]}, "method": {"name": "r²SCAN on a slab", "program": "dft"}, "notes": ["The cut breaks 10.3 Pt–O (1.97 to 2.04 Å) and 5.2 Zn–O (2.42 Å) bonds per nm², for the two new faces together.", "The slab's two sides differ, so its energy and stress are their means, and any pair of numbers is in the order of the terminations.", "The slab is bare and stoichiometric. A learned potential (PET-OMat) chose its cut.", "The values leave out spin–orbit coupling.", "The remaining notes are on the crystal's structure and ground state.", "The gap of an oxide of Zn, Cd, In or tetravalent Sn in r²SCAN is often half the real one."], "caution": "Some of these results are doubtful; see the notes after them.", "values": {"mean_surface_energy_J_per_m2": null, "ionisation_energy_eV": null, "electron_affinity_eV": null}, "structure": {"cell": {"a": 7.112, "b": 9.937, "c": 3.173}, "sites": [["Zn", "2a", 0, 0, 0], ["Pt", "2b", 0.5, 0, 0], ["Pt", "4f", 0.25, 0.25, 0.5], ["O", "4j", 0, 0.1493, 0.5], ["O", "8p", 0.211, 0.3722, 0]], "relaxed_in": "r²SCAN", "starting_structure": "a calculated one from the Materials Project", "slab": {"atoms": 40, "thickness_A": 23.1, "surface_cell": {"a": 3.17, "b": 6.11, "gamma": 90.0}}}, "ground_state": {"method": "r²SCAN", "program": "dft", "energy_above_hull_meV_per_atom": 0, "magnetic_order": "none"}, "notes_on_the_results": {"notes": ["As cut, the slab has an electric field inside, from a polar cut or from charge that passes between its sides, and it wasn't relaxed. Another termination of this face needn't have one. Such a field tilts a slab's levels, and makes its energy depend on its thickness. So its figures are unreliable, and none is given as a value."], "on_the_method": {"known_error": "None applies, since it gives no value."}}, "run_times": {"this_property": ["The learned potential PET-OMat, first guess at the structure, which DFT may not use (10 atoms): 9 s on 4 vCPUs (AMD EPYC).", "The learned potential PET-OMat, screening and relaxations of candidate slabs, 3 runs (at most 128 atoms): from 88 s (1 face) to 6.7 min (13 faces) on 16 vCPUs, summing to 10 min.", "r²SCAN relaxation in a fixed cell, 8 runs (cell with vacuum): from 24 s (40 atoms, 16 k-points, 7 steps) to 2.2 min (80 atoms, 36 k-points, 5 steps) on 16 vCPUs (AMD EPYC), summing to 9.1 min.", "r²SCAN single point, 15 runs: from 9 s (10 atoms, 1,701 k-points) to 3.0 min (80 atoms, 72 k-points, cell with vacuum) on 16 vCPUs (AMD EPYC), summing to 14 min.", "r²SCAN single point, 4 runs: from 10 s (10 atoms, 270 k-points) to 26 s (40 atoms, 9 k-points, cell with vacuum) on 4 vCPUs (AMD EPYC), summing to 58 s.", "r²SCAN single point with band energies (60 atoms, 25 k-points, bands at 13 k-points, cell with vacuum): 40 s on 16 vCPUs (AMD EPYC).", "r²SCAN single point with band energies (10 atoms, 150 k-points, bands at 1 k-point): 8 s on 4 vCPUs (AMD EPYC).", "HSE06 single point with band energies (10 atoms, 150 k-points, bands at 4 k-points): 28 s on 16 vCPUs (AMD EPYC).", "HSE06 single point, 2 runs (40 atoms, cell with vacuum): 6.2 min (9 k-points) and 22 min (16 k-points) on 16 vCPUs (AMD EPYC).", "HSE06 single point, unfinished (60 atoms, 12 k-points, cell with vacuum): 5.0 h on 16 vCPUs (AMD EPYC).", "Together these used 97 vCPU-hours.", "These runs were for 5 cuts of its faces together."]}}